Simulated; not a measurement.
{"formula": "Hf3Si2", "space_group": "P4/mbm", "property": "a calculation that gave no result", "of": {"calculation": "the Boltzmann equation for a metal", "settings": {"spin-orbit": true, "functional": "PBEsol"}}, "method": {"name": "An attempt at harmonic phonons and their coupling to the electrons by linear response in PBEsol, with spin–orbit coupling, and then at the Boltzmann equation", "program": "dft"}, "structure": {"cell": {"a": 7.001, "c": 3.658}, "sites": [["Hf", "2a", 0, 0, 0], ["Hf", "4h", 0.1732, 0.6732, 0.5], ["Si", "4g", 0.3764, 0.8764, 0]], "relaxed_in": "r²SCAN", "starting_structure": "a calculated one from the Materials Project"}, "ground_state": {"method": "r²SCAN", "program": "dft", "energy_above_hull_meV_per_atom": 0, "magnetic_order": "none"}, "notes_on_the_results": {"notes": ["It was stopped before it finished."]}, "run_times": {"this_calculation": ["PBEsol single point, 2 runs (10 atoms): 3 s (72 k-points) and 10 s (504 k-points) on 4 vCPUs (AMD EPYC).", "PBEsol relaxation (10 atoms, 216 k-points, 6 steps): 21 s on 4 vCPUs (Intel Xeon Platinum 8488C).", "PBEsol+SOC DFPT electron–phonon coupling with its ground state, Boltzmann resistivity and Eliashberg equations, unfinished (10 atoms, 216 k-points, 8-point q-mesh): 20 h on 60 vCPUs (Intel Xeon).", "Together these used 1200 vCPU-hours."]}}